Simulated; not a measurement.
{"formula": "AgCuCdSiSe4", "space_group": "I-4", "property": "infrared spectrum", "method": {"name": "r²SCAN, from the harmonic vibrations at Γ and the Born charges", "program": "dft", "known_error": "In our tests of r²SCAN on 200 measured infrared and Raman lines of 41 crystals, half of the frequencies were within 1.6% and nine in ten within 7%, soft ones worst, but no intensity was compared with a measurement."}, "notes": ["By symmetry, the optical modes are 3A, seen in Raman spectra alone; and 6B + 6E, seen in both Raman and infrared spectra.", "Only a few kinds of bond are examined in naming a mode's motion, so it may also stretch others.", "The lines are at their harmonic, transverse frequencies. Stability away from Γ wasn't calculated. Intensities are areas, averaged over directions and for a mole of the formula as it's written. A relative one has the largest as 100, and is null where symmetry forbids the line. Brackets give the direction of the field that is absorbed. Only the main shares of the kinetic energy are given.", "The remaining notes are on the crystal's structure and ground state.", "r²SCAN puts Cu's and Ag's filled d levels too high, so such a compound's gap is typically 0.6 to 1.1 eV too narrow, and can close."], "values": {"infrared_active_lines": 12, "strongest_line_cm-1": 375, "its_intensity_km_per_mol": 767, "total_intensity_km_per_mol": 1570, "highest_polar_longitudinal_frequency_cm-1": 414, "lines": [{"frequency_cm-1": 35, "symmetry": "E (⊥ c)", "relative_intensity": 0, "raman_active": true, "kinetic_energy": "Cd 34%, Se 31%, Ag 29%"}, {"frequency_cm-1": 47, "symmetry": "B (∥ c)", "relative_intensity": 0, "raman_active": true, "kinetic_energy": "Ag 55%, Cu 23%, Se 20%"}, {"frequency_cm-1": 71, "symmetry": "B (∥ c)", "relative_intensity": 0, "raman_active": true, "kinetic_energy": "Cd 63%, Se 23%"}, {"frequency_cm-1": 82, "symmetry": "E (⊥ c)", "relative_intensity": 2, "raman_active": true, "kinetic_energy": "Cu 37%, Ag 27%, Se 26%"}, {"frequency_cm-1": 132, "symmetry": "B (∥ c)", "relative_intensity": 9, "raman_active": true, "kinetic_energy": "Se 38%, Cu 37%, Ag 23%"}, {"frequency_cm-1": 138, "symmetry": "E (⊥ c)", "relative_intensity": 33, "raman_active": true, "kinetic_energy": "Se 36%, Cd 28%, Cu 21%"}, {"frequency_cm-1": 160, "symmetry": "A", "relative_intensity": null, "raman_active": true, "kinetic_energy": "Se 100%"}, {"frequency_cm-1": 166, "symmetry": "E (⊥ c)", "relative_intensity": 7, "raman_active": true, "kinetic_energy": "Se 71%"}, {"frequency_cm-1": 171, "symmetry": "A", "relative_intensity": null, "raman_active": true, "kinetic_energy": "Se 100%"}, {"frequency_cm-1": 187, "symmetry": "B (∥ c)", "relative_intensity": 2, "raman_active": true, "kinetic_energy": "Se 81%, Cd 16%"}, {"frequency_cm-1": 187, "symmetry": "E (⊥ c)", "relative_intensity": 7, "raman_active": true, "kinetic_energy": "Se 69%, Cu 25%", "motion": "stretches Cu–Se"}, {"frequency_cm-1": 201, "symmetry": "B (∥ c)", "relative_intensity": 0, "raman_active": true, "kinetic_energy": "Se 74%, Cu 22%", "motion": "stretches Cu–Se"}, {"frequency_cm-1": 214, "symmetry": "A", "relative_intensity": null, "raman_active": true, "kinetic_energy": "Se 100%"}, {"frequency_cm-1": 375, "symmetry": "E (⊥ c)", "relative_intensity": 100, "raman_active": true, "kinetic_energy": "Si 84%, Se 16%", "motion": "stretches Si–Se"}, {"frequency_cm-1": 400, "symmetry": "B (∥ c)", "relative_intensity": 43, "raman_active": true, "kinetic_energy": "Si 84%, Se 15%", "motion": "stretches Si–Se"}]}, "structure": {"cell": {"a": 5.832, "c": 11.269}, "sites": [["Ag", "2a", 0, 0, 0], ["Cu", "2b", 0, 0, 0.5], ["Cd", "2c", 0, 0.5, 0.25], ["Si", "2d", 0, 0.5, 0.75], ["Se", "8g", 0.2054, 0.2622, 0.6265]], "relaxed_in": "r²SCAN", "starting_structure": "a calculated one from the Open Quantum Materials Database"}, "ground_state": {"method": "r²SCAN", "program": "dft", "energy_above_hull_meV_per_atom": 12, "magnetic_order": "none"}, "notes_on_the_results": {"notes": ["The Born charges, as means over directions and each element's atoms, are 1.15 for Ag, 1.00 for Cu, 2.43 for Cd, 2.70 for Si and −1.82 for Se. A line's dipole needn't follow from the mean Born charges, since their principal values run from 1.69 to 2.80 for Cd and from −2.82 to −1.14 for Se."]}, "run_times": {"this_property": ["r²SCAN DFPT Γ-point phonons, permittivity and Born charges with their ground state (8 atoms, 200 k-points, further k-points of its own for the field's response): 75 s on 16 vCPUs (AMD EPYC)."]}}